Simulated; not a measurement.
{"formula": "Cr3P", "space_group": "Pm-3n", "property": "relaxed structure and formation energy", "method": {"name": "r²SCAN", "program": "dft", "known_error": "On magnetic metals in our tests, it missed measured formation enthalpies by 0.08 eV per atom and volumes by 2% on average. Its competing phases and elements may have used any of our builds. Put on one zero, their energies agreed within 0.13 meV per atom in nine of ten, but about one magnetic run in fifty ended in another state."}, "notes": ["A learned potential took the relaxation's first steps, and DFT finished it. No distortion of lower symmetry was looked for, except any that an order of spins or orbitals brings, so the crystal may be unstable against one.", "The hull is built from a list of measured and predicted phases of these elements, in the same method. Most of those were relaxed by a learned potential and then loosely by DFT, which in a few left the potential's cell as it was.", "In our tests the cohesive energies of 22 transition metals missed by 0.4 eV per atom on average, and a compound carries its elements' errors in proportion.", "The states at the Fermi level are averaged over about 0.1 eV.", "The formation energy is relative to antiferromagnetic bcc Cr and black P (measured enthalpies usually start from red P or else from white P, which lies higher).", "r²SCAN puts the magnetic metals Cr, Fe and Co too low in energy beside many of their compounds, so one that has been made can seem unstable, most of all where that element is among its competing phases. In our tests, the formation energies of CoSb, Co₂P, Zr₂Co, HfCo₂, FeGe, FeSi and Cr₃Si lay about 0.1 to 0.2 eV per atom above measured ones, but those of Pt's alloys with Cr or Fe (CrPt₃, FePt, FePt₃ and Fe₃Pt) lay about as far below."], "caution": "Some of these results are doubtful; see the notes after them.", "structure": {"cell": {"a": 4.425}, "sites": [["Cr", "6c", 0.25, 0, 0.5], ["P", "2a", 0, 0, 0]], "relaxed_in": "r²SCAN", "before_relaxation": {"source": "a calculated one from the Alexandria database", "space_group": "Pm-3n", "cell": {"a": 4.461}, "sites": [["Cr", "6c", 0.25, 0, 0.5], ["P", "2a", 0, 0, 0]]}}, "values": {"formation_energy_eV_per_atom": -0.176, "energy_above_hull_meV_per_atom": 128, "cohesive_energy_eV_per_atom": 3.64, "band_gap_eV": 0.0, "states_at_fermi_level_per_eV_per_atom": 0.65, "unenhanced_sommerfeld_coefficient_mJ_per_K2_per_mol_of_atoms": 1.53, "density_g_per_cm3": 7.16, "volume_Å3_per_atom": 10.83, "magnetic_order": "antiferromagnetic", "kind_of_order_is_decided_in_this_method": false, "net_moment_μB_per_formula_unit": 0.0, "dimensions_of_bonding": 3, "is_polar": false, "nearest_neighbours_Å": {"Cr–Cr": 2.21, "Cr–P": 2.47}, "neighbours": {"Cr": "10 Cr (2 at 2.21 and 8 at 2.71 Å) and 4 P at 2.47 Å", "P": "12 Cr at 2.47 Å [PCr₁₂ icosahedron]"}, "lowest_mixture_of_other_formulas": [{"formula": "Cr2P", "space_group": "P-62m", "share_of_atoms": 0.75, "formation_energy_eV_per_atom": -0.406, "structure_is_from": "the Materials Project"}, {"formula": "Cr", "share_of_atoms": 0.25}], "energy_above_that_mixture_meV_per_atom": 128}, "measured": ["Measured on Cr3P (I-4): density 6.51 g/cm³ (X-ray).", "Measured on Cr3P (tetragonal, I-4): density 6.2 g/cm³.", "Measured on Cr3P (I-4): formation enthalpy -184.2 kJ/mol (powder, 298.15 K, Knudsen effusion and DSC).", "Measured on Cr3P (I-4): formation enthalpy -184 kJ/mol (give or take 0.017, at 298 K, from vapour pressures by Knudsen effusion)."], "notes_on_the_results": {"notes": ["Through its 4 P, Cr shares edges with 10 Cr, and corners with 24 Cr (Cr–P–Cr 114 to 180°).", "Another structure of this formula, one built by analogy with a form of V₃P, in space group P4_2/n, lies 84 meV per atom below the crystal. That structure has a formation energy of −0.260 eV per atom and 13.3 Å³ per atom, and is listed with 32 atoms in its primitive cell. On its own mesh of k-points, that structure's gap is zero in r²SCAN (a full calculation may find another magnetic order, and a gap that differs by about 1 eV).", "Another structure of this formula, one from the Materials Project in space group I-4, lies 79 meV per atom below the crystal.", "The magnetic order is undecided, since the lowest states are too close to rank with confidence. DFT often gives a metal weak moments that the real one lacks, so this one's may not be real."]}, "run_times": {"relaxation_and_ground_state": ["The learned potential PET-OMat, first guess at the structure, which DFT may not use (8 atoms): 12 s on 4 vCPUs (AMD EPYC).", "r²SCAN single point, 18 runs: from 5 s (8 atoms, 686 k-points, light settings) to 52 s (8 atoms, 1,024 k-points, spin-polarised) on 4 vCPUs (AMD EPYC), summing to 6.9 min.", "r²SCAN single point, 5 runs (spin-polarised): from 8 s (16 atoms, 250 k-points, light settings) to 17 s (8 atoms, 11×11×11 k-mesh) on 16 vCPUs (AMD EPYC), summing to 55 s.", "r²SCAN relaxation (8 atoms, 500 k-points, 4 steps): 9 s on 4 vCPUs (AMD EPYC).", "r²SCAN relaxation, 3 runs (spin-polarised): from 16 s (16 atoms, 6×6×6 k-mesh, 6 steps) to 35 s (8 atoms, 500 k-points, 14 steps) on 16 vCPUs (AMD EPYC), summing to 68 s.", "r²SCAN single point with band energies (8 atoms, 11×11×11 k-mesh, bands at 301 k-points, spin-polarised): 33 s on 16 vCPUs (AMD EPYC).", "Together these used 71 vCPU-minutes."]}}